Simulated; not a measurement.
{"formula": "BaAu10Al2", "space_group": "Fmmm", "property": "optical response and colour of a metal", "method": {"name": "r²SCAN", "program": "dft", "known_error": "In our tests on 21 metals, its reflectance near 633 nm missed the measured one by 4 percentage points in the median, but by 19 to 28 in copper, TiN and AuAl₂, and in an earlier test by 38 in VN."}, "notes": ["The spectrum is that of independent particles, without local fields or spin–orbit coupling. The free electrons' damping isn't calculated, but taken as 0.1 eV. The transitions between bands are smeared by 0.1 eV, and their lifetimes, which would smooth peaks and dips, are left out.", "A reflectance is a flat surface's at normal incidence, and the colour is that of its mirror reflection in daylight. They and ε are means over polarisations. The film is free-standing and has that mean ε, and the sunlight is AM1.5G. The sphere is far smaller than the wavelength, and a value for a range is a mean over photon energy.", "r²SCAN puts the filled d bands of Au too high, so any transitions from them begin too low, in a true metal by some tenths of an eV.", "The lowest plasmon is taken as the first energy at which ε₁ rises through zero with an ε₂ under 2, or under 5 if that zero is sharp."], "values": {"unscreened_plasma_energy_of_free_electrons_eV": 4.27, "least_unscreened_plasma_energy_over_polarisations_eV": 3.89, "polarisation_of_plasmon_and_onset": "along a", "lowest_plasmon_eV": null, "interband_onset_eV": null, "reflectance_percent": {"450 nm": 65, "550 nm": 70, "633 nm": 72, "650 nm": 71}, "permittivity_at_633_nm": {"ε1": -15, "ε2": 22}, "interband_ε2": {"0.5 eV": 92, "0.75 eV": 66, "1 eV": 51, "1.25 eV": 46, "1.5 eV": 31, "2 eV": 20, "3 eV": 6.6, "5 eV": 5.3}, "plasmonic_quality_−ε1/ε2_at_633_nm": 0.67, "colour_CIELAB": {"L*": 87, "a*": -1, "b*": 5, "C*": 5}, "sunlight_absorbed_by_an_opaque_piece_percent": 30, "daylight_through_a_10_nm_film_percent": 24, "width_of_hyperbolic_range_eV": 0.0, "absorption_of_a_small_sphere_in_water_um2_per_um3": {"400 to 700 nm": 21, "700 to 1350 nm": 3.5}, "mean_interband_ε2_from_800_to_2500_nm": 55}, "structure": {"cell": {"a": 5.507, "b": 12.305, "c": 14.884}, "sites": [["Ba", "4a", 0, 0, 0], ["Au", "8e", 0.25, 0.25, 0], ["Au", "16m", 0, 0.115, 0.3737], ["Au", "16m", 0, 0.1613, 0.1748], ["Al", "8d", 0.25, 0, 0.25]], "relaxed_in": "r²SCAN", "starting_structure": "a guess, made by putting other elements into a known structure and scaling its cell"}, "ground_state": {"method": "r²SCAN", "program": "dft", "energy_above_hull_meV_per_atom": 18, "magnetic_order": "none"}, "notes_on_the_results": {"notes": ["The free electrons' plasma energy is 4.27 eV (4.5 along a, 4.4 along b and 3.9 along c). The plasmon is given for light polarised along a, where the crystal conducts best. That polarisation's ε₁ first rises through zero at 6.76 eV, but with an ε₂ of 3.2 that is too damped to count as a plasmon. With such a loss a zero counts only if its width is under a fifth of its energy, and this one's width is more than that energy. That polarisation has no plasmon up to 21 eV.", "For light polarised along a, the ε₂ of the transitions between bands is already over 1 at 0.3 eV, the lowest energy that is looked at, so no onset is given.", "At 633 nm, by axis, ε is −21 + 13i along a, −12 + 21i along b and −11 + 31i along c. Depending on the polarisation, it reflects 81% along a, 67% along b and 67% along c, a contrast of 14 points.", "The absorption of a small sphere of it in water has no strong, clear peak between 0.5 and 5 eV, but rises to 81 μm² per μm³ by 5 eV. The sphere's plasmon needs ε₁ near −3.5 and a small ε₂.", "From 6.37 eV to 6.78 eV, ε₁ is negative for one polarisation and positive for another, and that is the widest of several such stretches. But to count as hyperbolic it has to be larger in size than ε₂ in both, and no such range is 0.05 eV wide. Within that stretch it comes nearest at 6.52 eV, where ε is −0.19 + 3.4i along a, 0.22 + 3.9i along b and −0.17 + 3.5i along c."]}, "run_times": {"this_property": ["r²SCAN single point with independent-particle optics (13 atoms, 256 k-points, 128-point k-mesh for the optics, 183 bands, k·p interpolation between the k-points): 3.9 min on 4 vCPUs (Intel Xeon)."]}}